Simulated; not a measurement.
{"formula": "Sr2AgZn4In3", "space_group": "P-4m2", "property": "plasma frequency and Fermi velocity", "method": {"name": "r²SCAN", "program": "The DFT code and BoltzTraP2 26.3.1", "known_error": "In our tests on 28 metals, its plasma frequencies missed the measured ones by 13% in the median and were mostly too high, most of all in the magnets Fe and FeSn, at 1.7 and 2.6 times the measured."}, "notes": ["BoltzTraP2 interpolated the bands from 228 irreducible k-points. The sums over the Fermi surface are at 300 K, without spin–orbit coupling. The plasma frequency is Drude's, unscreened. All electrons are taken to have one mean free path λ, which isn't calculated. Correlations that make electrons heavier are left out."], "structure": {"cell": {"a": 4.567, "c": 11.177}, "sites": [["Sr", "2g", 0, 0.5, 0.2489], ["Ag", "1a", 0, 0, 0], ["Zn", "1c", 0.5, 0.5, 0.5], ["Zn", "1d", 0, 0, 0.5], ["Zn", "2g", 0, 0.5, 0.8721], ["In", "1b", 0.5, 0.5, 0], ["In", "2g", 0, 0.5, 0.6333]], "relaxed_in": "r²SCAN", "starting_structure": "a calculated one from the Alexandria database"}, "values": {"plasma_frequency_eV": 5.0, "rms_fermi_velocity_1e5_m_per_s": 6.83, "resistivity_times_mean_free_path_1e-16_ohm_m2": 15.1, "lowest_plasma_frequency_eV": 4.32, "highest_plasma_frequency_eV": 5.31, "resistivity_times_mean_free_path_along_best_axis_1e-16_ohm_m2": 13.2, "resistivity_times_mean_free_path_along_worst_axis_1e-16_ohm_m2": 20.9}, "ground_state": {"method": "r²SCAN", "program": "dft", "energy_above_hull_meV_per_atom": 74, "magnetic_order": "none"}, "notes_on_the_results": {"notes": ["The plasma frequency is 5.31 eV in the ab plane and 4.32 along c, with a root mean square of 5.00. On their own k-mesh, these sums have 0.48 states per eV and atom at the Fermi level.", "The resistivity times λ is 13.2 × 10⁻¹⁶ Ω m² in the ab plane and 20.9 along c, with a harmonic mean of 15.1."]}, "run_times": {"this_property": ["r²SCAN single point with band energies (10 atoms, 196 k-points, bands at 40 k-points): 57 s on 4 vCPUs (Intel Xeon).", "r²SCAN single point with band energies, 4 runs (10 atoms, 196 k-points): from 9 s (bands at 228 k-points) to 49 s (bands at 320 k-points) on 16 vCPUs, summing to 2.0 min.", "BoltzTraP2, band interpolation and Boltzmann transport, 3 runs (10 atoms, 6 bands): from 8 s (40 irreducible k-points) to 10 s (98 irreducible k-points) on 4 vCPUs (Intel Xeon), summing to 26 s.", "Together these used 38 vCPU-minutes."]}}